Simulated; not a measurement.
{"series": "Films of NiSi2 (fluorite) with diffuse faces", "what_changes": "the face and the current's direction", "about": "These values are gathered from the members' own records, and the series may have further members that aren't given here. A pair of members is compared in the methods that have both. The methods disagree on it if two put it in opposite orders, each by more than any stated margin, and it's otherwise too close to tell if one is within that margin. Signs are counted likewise. A percentage is null where the mean size is within the margin. Agreement between methods doesn't show that they're right.", "quantities": [{"quantity": "the resistivity at 10 nm and 295 K, in µΩ cm", "methods_and_checks": ["Plane-wave PAW DFT, on perfect crystals, each at its functional's own 0 K lattice. Each film or square line is a flawless single crystal at 295 K, with the bulk's bands, and with walls that are assumed to scatter every electron diffusely. Grain boundaries, liners, surface states and confinement are left out, so the narrowest widths only show that model's limit. It's solved in the relaxation-time approximation, in which each state takes the transport time of the nearest patch of the Fermi surface in the bulk's full Boltzmann solution for scattering by phonons. A mean is over 192 evenly spread orientations, as for long grains in series. This model passed its lab check on elemental metals' films. With diffuse faces the main method differed from 16 measured rises in resistivity of thin single-crystal films, of 6 elemental metals and nearly all from one laboratory, by 39% on average (12 too low), where our limit for passing is 50%, and gave about half of the one magnet's. It differed from 12 less certain values by a factor of 1.5 on average. An earlier study of this model missed a stricter limit on more films. Lines are unchecked. No compound has a firm check. The indices count a conventional cell whose a, b and c are 5.39, 5.39 and 5.39 Å."], "members": [{"member": "(001), with the current along [110]", "r²SCAN": 17.2, "PBEsol": 16.2, "RPBE": 16.8}, {"member": "(001), with the current at right angles to [110]", "r²SCAN": 17.2, "PBEsol": 16.2, "RPBE": 16.8}, {"member": "(110), with the current along [1-10]", "r²SCAN": 20.0, "PBEsol": 18.4, "RPBE": 18.6}, {"member": "(110), with the current at right angles to [1-10]", "r²SCAN": 16.2, "PBEsol": 15.2, "RPBE": 15.8}, {"member": "(111), with the current along [10-1]", "r²SCAN": 20.2, "PBEsol": 19.0, "RPBE": 19.2}, {"member": "(111), with the current at right angles to [10-1]", "r²SCAN": 20.2, "PBEsol": 19.0, "RPBE": 19.2}], "agreement": {"margin": 0.2, "all methods": {"on_each_member's_sign": {"agree": 6, "disagree": 0}, "on_each_pair's_order": {"agree": 11, "disagree": 0, "too_close_to_tell": 4}}, "PBEsol against r²SCAN": {"on_each_member's_sign": {"agree": 6, "disagree": 0}, "on_each_pair's_order": {"agree": 11, "disagree": 0, "too_close_to_tell": 4}, "mean_difference": -1.17, "mean_absolute_difference_as_percent_of_the_mean_size": 6.3, "mean_absolute_difference_in_changes_between_members_as_percent_of_their_mean_size": 11.9}, "RPBE against r²SCAN": {"on_each_member's_sign": {"agree": 6, "disagree": 0}, "on_each_pair's_order": {"agree": 11, "disagree": 0, "too_close_to_tell": 4}, "mean_difference": -0.767, "mean_absolute_difference_as_percent_of_the_mean_size": 4.1, "mean_absolute_difference_in_changes_between_members_as_percent_of_their_mean_size": 23.3}}}]}